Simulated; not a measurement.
{"formula": "Na2CrSiO4(CO3)", "space_group": "P2_1/m", "property": "relaxed structure and formation energy", "method": {"name": "r²SCAN+U (U = 1 eV on Cr)", "program": "dft", "known_error": "On oxides and halides with a U in our tests, it missed measured formation enthalpies by 0.03 eV per atom and volumes by 1% on average. Its competing phases and elements may have used any of our builds. Put on one zero, their energies agreed within 0.13 meV per atom in nine of ten, but about one magnetic run in fifty ended in another state."}, "notes": ["A learned potential took the relaxation's first steps, and DFT finished it. No distortion of lower symmetry was looked for, except any that an order of spins or orbitals brings, so the crystal may be unstable against one.", "The hull is built from a list of measured and predicted phases of these elements, in the same method. Most of those were relaxed by a learned potential and then loosely by DFT, which in a few left the potential's cell as it was.", "The energies of the metals with a U, and of O₂, F₂ and Cl₂, each have a shift that is fitted to measured formation enthalpies.", "A label such as O1 counts that element's sites, in the structure's order.", "r²SCAN+U can choose the wrong magnetic order, or give one to a crystal that really has none."], "caution": "Some of these results are doubtful; see the notes after them.", "structure": {"cell": {"a": 5.144, "b": 6.354, "c": 8.928, "beta": 91.31}, "sites": [["Na", "4f", 0.2431, 0.0117, 0.2651], ["Cr", "2e", 0.196, 0.25, 0.8487], ["Si", "2e", 0.7002, 0.25, 0.0725], ["C", "2e", 0.2766, 0.25, 0.5811], ["O", "2e", 0.0464, 0.25, 0.6395], ["O", "2e", 0.3173, 0.25, 0.4451], ["O", "2e", 0.3876, 0.25, 0.0409], ["O", "2e", 0.4618, 0.25, 0.6845], ["O", "2e", 0.8613, 0.25, 0.9167], ["O", "4f", 0.2156, 0.5422, 0.8313]], "relaxed_in": "r²SCAN+U (U = 1 eV on Cr)", "before_relaxation": {"source": "a calculated one from the Materials Project", "space_group": "P2_1/m", "cell": {"a": 5.259, "b": 6.449, "c": 9.066, "beta": 91.69}, "sites": [["Na", "4f", 0.2446, 0.0102, 0.2658], ["Cr", "2e", 0.1985, 0.25, 0.8496], ["Si", "2e", 0.704, 0.25, 0.0712], ["C", "2e", 0.2724, 0.25, 0.5812], ["O", "2e", 0.0463, 0.25, 0.6399], ["O", "2e", 0.3095, 0.25, 0.4457], ["O", "2e", 0.3946, 0.25, 0.0392], ["O", "2e", 0.4581, 0.25, 0.6833], ["O", "2e", 0.8632, 0.25, 0.917], ["O", "4f", 0.2149, 0.5435, 0.8318]]}}, "values": {"formation_energy_eV_per_atom": -2.215, "energy_above_hull_meV_per_atom": 78, "band_gap_eV": 0.75, "gap_is_direct": false, "least_direct_gap_eV": 0.89, "density_g_per_cm3": 2.85, "volume_Å3_per_atom": 12.15, "magnetic_order": "ferromagnetic", "kind_of_order_is_decided_in_this_method": false, "net_moment_μB_per_formula_unit": 2.0, "dimensions_of_bonding": 3, "is_polar": false, "nearest_neighbours_Å": {"C–O": 1.24, "Si–O": 1.63, "Cr–O": 1.84, "Na–O": 2.23}, "neighbours": {"Na": "7 O at 2.23 to 2.94 Å", "Cr": "6 O at 1.84 to 2.03 Å [CrO₆ octahedron, uneven bonds, angles 65 to 107°]", "Si": "4 O at 1.63 Å [SiO₄ tetrahedron]", "C": "3 O (1 at 1.24, 1 at 1.30 and 1 at 1.31 Å)", "O1 and O4": "1 C at 1.30 to 1.31 Å, 1 Cr at 2.00 to 2.03 Å (C–O–Cr 91 to 92°) and 2 Na at 2.29 to 2.40 Å", "O2": "1 C at 1.24 Å and 2 Na at 2.23 Å", "O3 and O5": "1 Si at 1.63 Å, 1 Cr at 1.84 to 1.96 Å (Si–O–Cr 129 to 141°) and 2 Na at 2.38 to 2.63 Å", "O6": "1 Si at 1.63 Å, 1 Cr at 1.87 Å (Si–O–Cr 141°) and 2 Na at 2.50 and 2.94 Å"}, "shortest_distances_of_other_pairs_Å": {"Na–Cr": 2.97, "Na–Na": 3.03, "Na–C": 3.2, "Cr–Si": 3.24, "Na–Si": 3.31, "Si–Si": 3.99}, "lowest_mixture_of_other_formulas": [{"formula": "NaCr(CO3)2", "space_group": "R-3", "share_of_atoms": 0.278, "formation_energy_eV_per_atom": -1.92, "structure_is_from": "Alexandria"}, {"formula": "NaCrSi2O6", "space_group": "C2/c", "share_of_atoms": 0.278, "formation_energy_eV_per_atom": -2.832, "structure_is_from": "the Materials Project"}, {"formula": "Na2CrO4", "space_group": "Cmcm", "share_of_atoms": 0.194, "formation_energy_eV_per_atom": -2.0, "structure_is_from": "the Materials Project"}, {"formula": "Na2CO3", "space_group": "C2/m", "share_of_atoms": 0.167, "formation_energy_eV_per_atom": -1.949, "structure_is_from": "the Materials Project"}, {"formula": "SiO2", "space_group": "P3_221", "share_of_atoms": 0.083, "formation_energy_eV_per_atom": -3.12, "structure_is_from": "the Materials Project"}], "energy_above_that_mixture_meV_per_atom": 78}, "notes_on_the_results": {"notes": ["Through its 7 O, Na shares faces with 1 Na and 1 Cr, edges with 1 Na, 1 Cr and 1 Si, and corners with 2 Na, 1 Cr, 2 Si and 3 C. Through its 6 O, Cr shares faces with 2 Na, edges with 2 Na and 1 C, and corners with 2 Na and 4 Si. Through its 4 O, Si shares edges with 2 Na, and corners with 4 Na and 4 Cr. Through its 3 O, C shares an edge with 1 Cr, and corners with 6 Na.", "The formation energy is relative to bcc Na, Cr's fitted energy, diamond Si, graphite and O₂'s fitted energy.", "No other structure of this formula was found to lie lower.", "The magnetic order is undecided, since the lowest states are too close to rank with confidence.", "Occupations of the d shells' natural orbitals, out of 1 for each spin, with U = 1 eV on Cr: Cr, majority 0.98, 0.97, 0.41, 0.38, 0.36 and minority 0.32, 0.30, 0.20, 0.13, 0.11.", "The electrons with a U may settle in several states, and this is the lowest that a search found in this cell.", "The band gap is indirect, from the zone-boundary point k = (0, 0, 0.5) to a point near k = (0.46, 0.44, −0.08). Both edges of the gap belong to the majority spin. The least direct gap within one spin lies at the zone-boundary point k = (0, 0, 0.5). Here k is in the reciprocal axes of the conventional cell.", "In our tests on oxides of tetravalent or pentavalent Cr, so narrow a gap in r²SCAN with a U was typically a quarter of HSE06's. So it may be several times too narrow, though the only one that we could set against measurement was too wide."]}, "run_times": {"relaxation_and_ground_state": ["The learned potential PET-OMat, first guess at the structure, which DFT may not use (24 atoms): 11 s on 4 vCPUs (AMD EPYC).", "r²SCAN+U single point, 5 runs (24 atoms): from 29 s (72 k-points, light settings) to 44 s (36 k-points, spin-polarised) on 4 vCPUs (Intel Xeon), summing to 2.8 min.", "r²SCAN+U single point, 20 runs (spin-polarised): from 12 s (24 atoms, 96 k-points, light settings) to 2.5 min (96 atoms, 48 k-points) on 16 vCPUs (Intel Xeon), summing to 12 min.", "r²SCAN+U search for the lowest filling of the orbitals, 2 runs (24 atoms, 12 k-points, spin-polarised, light settings): 25 to 98 s each on 4 vCPUs (Intel Xeon).", "r²SCAN+U relaxation (24 atoms, 72 k-points, spin-polarised, 7 steps): 39 s on 16 vCPUs (Intel Xeon).", "r²SCAN+U single point with band energies, 2 runs (24 atoms, 192 k-points, spin-polarised): 50 s (bands at 21 k-points) and 81 s (bands at 122 k-points) on 16 vCPUs (Intel Xeon).", "Together these used 4.3 vCPU-hours."]}}